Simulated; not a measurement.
{"film": "amorphous In–Zn oxide (In:Zn = 2:1)", "defect": "one added H", "method": "Plane-wave PAW DFT in VASP 6.6.1, with the potentials In_d, Ga_d_GW, Zn, O and H, at 450 eV, in a periodic amorphous cell of about 72 metal atoms, made self-consistent at the one k-point (¼, ¼, ¼). Each run begins with a rough one in PBEsol, which in a charged cell gives a BRMIX warning, as it starts from neutral atoms. Every run is a single point at a structure that r²SCAN relaxed in our DFT code, in a cell that a learned potential had quenched. A defect's structure is a minimum from a search about one site. It needn't be the lowest there, nor its charge the stable one. The cell has one defect for about 100 O, and a uniform background cancels any charge. Its O are matched to the perfect film's by the least movement, which also names any vacant site, and a distance from the defect is from the nearest of that site and its H. r²SCAN and LAK are meta-GGAs, and HSE06 is a screened hybrid. A shift is a core electron's binding energy, as XPS sees it, less its element's mean in the perfect cell. An initial-state shift has no hole, and is that of the depth of r²SCAN's 1s level, for the metals too. A shift with the hole comes from the cost in total energy of taking an electron from one atom's O 1s, In 3d, Ga 2p or Zn 2p shell and out of the cell, while the valence electrons relax, without spin, and the atoms and the other core electrons are held. That cost less the 1s level's depth is set against its mean over eight O, or two atoms of that metal, drawn at random from the perfect cell, and the difference is added to the initial-state shift. A defect's cell is aligned with the perfect one on the levels of the half of the atoms that lie furthest from the defect. The atoms described are any hydroxyl's O, the nearest metal to any H on metal and, where electrons are trapped, the nearby metal or pair of metals whose spheres gain most s electrons in r²SCAN. Beside an H, those must also match the metals that hold the electrons in our DFT code. If that leaves no O or no metal, the most changed one is added, which is that within 4 Å whose 1s level the defect moves most, up or down. In, Ga and Zn count as bonded to O within 2.65, 2.35 and 2.5 Å, and to H within 2.45, 2.2 and 2.25, and H to O within 1.3.", "film's_making": "The film is modelled by 8 cubic, periodic and stoichiometric cells of 168 atoms, with no surface and no hydrogen of their own. A learned potential cooled each from a melt, at 30 K/ps from 1,900 to 700 K, at no pressure. Most compositions were cooled more slowly, but those like this one then tend to crystallise. r²SCAN relaxed the cells to zero pressure, though a cube keeps a shear stress of about 1 GPa, and aged them: it put a vacancy (neutral, and +2) or a proton at each O, or a hydride beside each metal atom, relaxed, undid that and relaxed again, and kept any form that was over 0.04 eV lower with no O–O or metal–metal bond. A wider search can still find lower ones. A sputtered or ALD film isn't made so, and its structure may differ.", "known_errors": "An initial-state shift can have the wrong sign beside a defect: in our first 450 or so defects, r²SCAN's hole added 0.4 to 1.0 eV at a hydroxyl, and took 0.3 to 1.0 eV from a metal with trapped electrons, 0.2 ± 0.1 from a hydride's metal and 0.1 ± 0.2 from an O beside a vacancy. Beside a charged defect that was alone, with no free carriers, the shifts would be roughly 0.2 eV higher for each positive charge and lower for each negative one, which can be 100% of them, and that isn't added. The few drawn atoms leave the zero of the shifts with a hole unsure by about 0.04 eV, or 8% of a shift of 0.5 eV. In five defects' cells, a cutoff of 600 eV or four k-points moved r²SCAN's shifts by at most 0.01 eV, or 2% of their mean size. Between gases, such shifts were within about 5% of those of PySCF with all electrons, though each metal had only two or three gases. No larger cell was tried, and no second code has repeated a film.", "lab_check": "Against hydroxyls' measured O 1s shifts in eight crystalline hydroxides and oxyhydroxides, r²SCAN's were 14% (0.16 eV) off on average, mostly too small, which passes our bar of 25%. LAK's and HSE06's were 12% off. In amorphous InGaZnO₄, ZnGa₂O₄ and ZnAl₂O₄, seven separations of O 1s from a metal's line, less the same in that metal's own oxide, were 92% (0.23 eV) off in r²SCAN, which misses that bar, though the sources themselves scatter by 0.1 to 0.3 eV. The shifts of metal–metal bonds in GaSe and InSe had the right sign and were 33% too small, but are too few for a test. No shift at a vacancy or a hydride was checked.", "series": "XPS shifts: added H atoms in amorphous In–Zn oxide (In:Zn = 2:1)", "cell": {"name": "cell 8, site 113", "atoms_with_no_defect": "In48 Zn24 O96", "side_Å": 13.08, "film's_density_g/cm³": 6.48}, "charge": "+1", "hydrogen_is": "a hydroxyl", "atoms_within_4_Å_of_the_defect_or_described_below,_by_their_numbers_in_this_cell,_xyz_in_Å": "H 168: 0.00 0.00 0.00; O 113: -0.08 0.25 0.95; O 122: -0.13 -0.83 -1.76; In 26: 1.70 -0.45 2.06; In 15: -2.23 0.32 1.61; Zn 51: -1.09 2.51 -0.72; O 131: -2.57 1.26 -0.45; In 21: -1.35 -2.37 -0.99; O 72: -2.57 -1.53 0.50; In 40: 0.42 2.34 1.96; O 104: 2.42 1.55 1.29; O 132: 0.51 3.23 0.04; O 80: 2.59 -1.84 0.88; In 4: -1.50 0.26 -3.03; O 130: -0.69 2.15 -2.62; In 35: 1.57 -1.58 -2.72; O 93: -0.15 -3.56 0.30; O 87: -1.60 2.15 2.50; O 138: 0.78 0.92 3.50; O 114: -2.87 -1.22 -2.26; O 167: 0.75 -2.07 3.22; O 88: -1.94 -0.85 3.33", "atoms": [{"line": "O 1s of atom 113", "is": "a hydroxyl's O", "neighbours_(and_how_many_O_each_metal_has)": "In at 2.22 Å (6 O), In at 2.25 Å (6 O), In at 2.37 Å (6 O); H at 0.983 Å", "from_the_defect_Å": 0.98, "in_the_perfect_film": "Zn at 2.04 Å (4 O), In at 2.14 Å (6 O), In at 2.17 Å (6 O), In at 2.21 Å (6 O)", "moved_from_there_Å": 0.32, "initial-state_shift_in_r²SCAN_eV": 0.69, "of_which_the_change_from_the_perfect_film_eV": 0.95, "shift_with_the_hole_eV": {"r²SCAN": 1.42, "LAK": 1.58, "HSE06": 1.45}}, {"line": "Zn 2p of atom 51", "is": "the most changed metal within 4 Å", "neighbours": "O at 1.92, 1.95, 1.97 and 2.13 Å; nearest metal Zn at 2.69 Å", "from_the_defect_Å": 2.83, "in_the_perfect_film": "O at 1.97, 1.97, 1.99 and 2.04 Å; nearest metal In at 2.93 Å", "moved_from_there_Å": 0.86, "initial-state_shift_in_r²SCAN_eV": 0.52, "of_which_the_change_from_the_perfect_film_eV": 0.27, "shift_with_the_hole_eV": {"r²SCAN": 0.43, "LAK": 0.46, "HSE06": 0.45}}], "other_atoms_within_4_Å": {"columns": "the atom (and its neighbours), its distance from the defect in Å, its initial-state shift in r²SCAN, and the change in that from the perfect film, in eV", "rows": ["O 122 (In3) 1.95 0.04 0.18", "In 26 (6 O) 2.71 0.16 0.07", "In 15 (6 O) 2.76 -0.28 0.13", "O 131 (In2Zn2) 2.90 -0.05 0.17", "In 21 (5 O) 2.91 -0.19 0.02", "O 72 (In3Zn) 3.03 -0.14 0.05", "In 40 (6 O) 3.08 0.24 0.20", "O 104 (In4) 3.15 0.09 0.15", "O 132 (In3Zn) 3.27 0.40 0.25", "O 80 (In2Zn) 3.30 -0.26 0.02", "In 4 (5 O) 3.40 0.34 0.10", "O 130 (In2Zn2) 3.45 0.47 0.01", "In 35 (5 O) 3.51 -0.31 0.03", "O 93 (In2Zn2) 3.58 -0.40 -0.04", "O 87 (In3) 3.66 -0.07 0.24", "O 138 (In4) 3.71 0.76 0.11", "O 114 (In3Zn) 3.85 0.19 0.05", "O 167 (In3Zn) 3.90 0.15 -0.01", "O 88 (In2Zn) 3.94 -0.05 -0.07"]}, "initial-state_shifts_in_r²SCAN_of_the_cell's_95_O_other_than_a_hydroxyl's": {"mean_change_from_the_perfect_film_of_the_13_within_4_Å_eV": 0.08, "greatest_eV": {"here": 0.83, "at_the_same_sites_in_the_perfect_film": 0.82}, "number_over_+0.8_eV": {"here": 1, "at_the_same_sites_in_the_perfect_film": 1}}, "rough_addition_to_the_shifts_beside_the_defect_if_it_were_alone,_with_no_background_or_free_carriers,_as_a_point_charge_in_the_film's_calculated_static_permittivity_eV": 0.18, "mean_seconds_for_one_hole_on_16_vCPUs,_with_the_last_two_starting_from_r²SCAN's_orbitals": {"the start in PBEsol": 198, "r²SCAN": 419, "LAK": 525, "HSE06": 2136}, "run_times": ["r²SCAN ground state, with core levels and field gradients, in VASP, 2 runs (168 to 169 atoms): 752 to 753 s each on 16 vCPUs (AMD EPYC).", "single points with a core hole in r²SCAN, then LAK, then HSE06, in VASP, 2 runs (169 atoms): 2,931 to 3,631 s each on 16 vCPUs (AMD EPYC, Intel Xeon).", "LAK ground state, with core levels and field gradients, in VASP (169 atoms): 893 s on 16 vCPUs (AMD EPYC).", "HSE06 ground state, with core levels and field gradients, in VASP (169 atoms): 2,637 s on 16 vCPUs (AMD EPYC)."]}